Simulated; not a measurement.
{"formula": "InGa3N4", "space_group": "P-43m", "property": "refractive index and optical absorption", "method": {"name": "r²SCAN by independent particles, moved to HSE06's gap, without excitons, local fields, phonons or spin–orbit coupling", "program": "dft", "known_error": "In our tests on 54 crystals with direct gaps over 1.2 eV, it missed the refractive index measured below the gap by 3% on average, while Abbe numbers were about a quarter too high, and absorption near the edge was often only half the measured."}, "notes": ["The onsets share the error of HSE06's gap. In our tests on 150 semiconductors to which it gave 1 to 4 eV, HSE06 missed the measured gap by 0.3 eV on average, and was up to about 1 eV too narrow in ionic ones.", "The remaining notes are on the crystal's structure and ground state.", "The gap in r²SCAN is typically 20 to 30% too narrow, by our tests."], "caution": "Some of these results are doubtful; see the notes after them.", "structure": {"cell": {"a": 4.623}, "sites": [["In", "1a", 0, 0, 0], ["Ga", "3c", 0, 0.5, 0.5], ["N", "4e", 0.2645, 0.2645, 0.2645]], "relaxed_in": "r²SCAN", "starting_structure": "a calculated one from the Alexandria database"}, "values": {"refractive_index_at_long_wavelengths": 2.35, "electronic_permittivity": 5.51, "refractive_index_at_589_nm": 2.59, "abbe_number": null, "onset_of_direct_absorption_at_1_per_μm_eV": 2.16, "onset_above_band_gap_eV": 0.01, "onset_of_direct_absorption_at_10_per_μm_eV": 3.2, "direct_absorption_at_589_nm_per_μm": 0, "efficiency_of_an_ideal_solar_cell_0.5_μm_thick_by_direct_absorption_percent": 19.1}, "ground_state": {"method": "r²SCAN", "program": "dft", "energy_above_hull_meV_per_atom": 55, "magnetic_order": "none"}, "notes_on_the_results": {"notes": ["Every transition is moved up by 0.78 eV, which makes the least direct gap 2.14 eV, as in HSE06. That is also its band gap.", "The transition across r²SCAN's least direct gap, at Γ, is allowed: its Kane energy 2|p|²/m is 9.57 eV, as a mean over polarisations. That is summed over the 3 transitions within about 0.03 eV of the lowest.", "Up to 9 eV, the mean ε₂, smoothed, has a peak of 7.6 at 8.3 eV.", "The index rises by 0.0787 from 656 to 486 nm, for an Abbe number of 20.3, which doesn't count, since the crystal absorbs at or near those wavelengths.", "Sunlight (AM1.5G) offers 11.6 mA/cm² above the band gap of 2.14 eV, of which a film 500 nm thick on a mirror, with no reflection at its front, absorbs 11.3. With only the radiative loss of a perfect absorber with that gap, a film's efficiency would be 19.1%."]}, "run_times": {"this_property": ["HSE06 single point (8 atoms, 128 k-points): 8 s on 16 vCPUs (Intel Xeon).", "r²SCAN single point with independent-particle optics, 2 runs (8 atoms, 256 k-points): 7 s (1 k-point for the optics, 11 empty bands) and 74 s (23 empty bands) on 4 vCPUs (Intel Xeon).", "Together these used 7.5 vCPU-minutes."]}}